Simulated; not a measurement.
{"formula": "YSeBr", "space_group": "Pmmn", "property": "electric field gradients and quadrupole couplings", "method": {"name": "r²SCAN+rVV10", "program": "dft", "known_error": "In our tests on 74 crystals, 83 quadrupole couplings of various elements lay typically 10% from the measured ones, and within 25% four times in five, though small ones can be far off."}, "notes": ["The gradients are for atoms at rest. Vzz is the tensor's principal value of largest size. A coupling is the size of eQVzz/h, for the isotope's tabulated quadrupole moment Q (Stone, IAEA, INDC(NDS)-0833, 2021).", "The remaining notes are on the crystal's structure and ground state.", "The gap in r²SCAN+rVV10 is typically 20 to 30% too narrow, by our tests."], "caution": "The crystal's structure or ground state is in some doubt; see the notes after the results.", "structure": {"origin_choice": 2, "cell": {"a": 4.11, "b": 5.629, "c": 7.941}, "sites": [["Y", "2a", 0.25, 0.25, 0.1455], ["Se", "2b", 0.25, 0.75, 0.1054], ["Br", "2b", 0.25, 0.75, 0.6135]], "relaxed_in": "r²SCAN+rVV10", "starting_structure": "a calculated one, made by putting other elements into a structure from the Materials Project or the Crystallography Open Database and relaxing it with the learned potential PET-OMat"}, "values": {"sites": {"Y": {"Vzz_1e21_V_per_m2": -1.51, "asymmetry": 0.5}, "Se": {"Vzz_1e21_V_per_m2": 2.22, "asymmetry": 0.39}, "Br": {"Vzz_1e21_V_per_m2": -9.05, "asymmetry": 0.35, "Vzz_axis": "along b", "isotope": "79Br", "quadrupole_coupling_size_MHz": 67.6, "highest_NQR_line_MHz": 34.5}}}, "ground_state": {"method": "r²SCAN+rVV10", "program": "dft", "energy_above_hull_meV_per_atom": 0, "magnetic_order": "none"}, "notes_on_the_results": {"notes": ["By Löwdin's projections, Br's p orbital along the axis of Vzz holds 1.86 electrons, and the two across it 1.77 each on average. These counts move charge from anions to cations, so they compare only between sites with like neighbours, and to about 0.03 electron. In our tests an imbalance of under 0.2 electron followed the gradient poorly.", "The remaining notes are on the crystal's structure and ground state.", "The crystal's relaxation moved far from the starting structure."]}, "run_times": {"this_property": ["r²SCAN+rVV10 single point with electric field gradients (6 atoms, 210 k-points): 11 s on 4 vCPUs (Intel Xeon).", "r²SCAN+rVV10 single point (6 atoms, 210 k-points): 24 s on 4 vCPUs (Intel Xeon).", "Together these used 2.3 vCPU-minutes."]}}